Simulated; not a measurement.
{"formula": "Ca3Ga2As4", "space_group": "C2/c", "property": "spin–orbit splittings at the band edges", "method": {"name": "r²SCAN with spin–orbit coupling", "program": "dft", "known_error": "In our tests on 11 semiconductors with no atom heavier than tellurium, r²SCAN's split-off energies were typically 5% under the measured ones (in Carrier and Wei, arXiv:cond-mat/0403409), while its gaps are usually too narrow, and its spin splittings have had only one test against measurement (Sakano et al., arXiv:1205.3005)."}, "notes": ["The bands, and so the gap, were made self-consistent with spin–orbit coupling, with no atom moved.", "The crystal has an inversion, which with time reversal keeps every level twofold, so no band's spins are split.", "Coordinates of k are in the reciprocal axes of the conventional cell."], "caution": "The crystal's structure or ground state is in some doubt; see the notes after the results.", "values": {"r²SCAN_gap_without_the_coupling_eV": 0.96, "r²SCAN_gap_with_the_coupling_eV": 0.93, "valence_top_at": "Γ", "conduction_bottom_at": "near k = (0.35, 0, −0.01)", "valence_spin_splitting_meV": 0, "valence_spin_splitting_coefficient_α_eV_Å": 0, "conduction_spin_splitting_meV": 0, "conduction_spin_splitting_coefficient_α_eV_Å": 0}, "structure": {"cell": {"a": 12.973, "b": 10.153, "c": 6.635, "beta": 91.48}, "sites": [["Ca", "4e", 0, 0.1007, 0.25], ["Ca", "8f", 0.1226, 0.3742, 0.98], ["Ga", "8f", 0.2028, 0.1213, 0.5912], ["As", "8f", 0.112, 0.3291, 0.4789], ["As", "8f", 0.1522, 0.0902, 0.9397]], "relaxed_in": "r²SCAN", "starting_structure": "a guess, made by putting other elements into another crystal's structure, and relaxing or resizing it with learned potentials"}, "ground_state": {"method": "r²SCAN", "program": "dft", "energy_above_hull_meV_per_atom": 11, "magnetic_order": "none"}, "notes_on_the_results": {"notes": ["Without the coupling, neither edge is a threefold level that lies clear of the other bands, so no split-off energy is given.", "The remaining notes are on the crystal's structure and ground state.", "The crystal lies 11 meV per atom above another structure of this formula, one built by analogy with a form of Ca₃In₂As₄, in space group Pnnm.", "At its size, the gap in r²SCAN is typically 20 to 40% too narrow, by our tests, and can be under half the real one."]}, "run_times": {"this_property": ["r²SCAN+SOC single point with band energies (18 atoms, 24 k-points, with a search for the band edges over many further k-points): 23 s on 16 vCPUs (AMD EPYC)."]}}